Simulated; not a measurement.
{"material": "AlN with Mg on 25% of the cation sites and Ta on 12.5% of the cation sites, as a (0001) film at +1% biaxial strain", "series": ["AlN with 2n Mg on cation sites and n Ta on cation sites, in a cell of 48 formula units, as a film at +1% strain: the number n changes", "AlN with 12 Mg on cation sites and 6 Ta on cation sites, in a cell of 48 formula units, as a film: the strain changes"], "method": "Plane-wave PAW DFT in our DFT code, with static nuclei, in a neutral periodic cell of 48 formula units, Al30Mg12Ta6N48. Structures were searched with the learned potential PET-MAD, which also proposed the steps, and relaxed on r²SCAN+rVV10's forces at the k-point (¼, ¼, ¼). Values in r²SCAN, PBEsol and LDA are each relaxed again in that functional, on its own lattice, and HSE06's are single points on the r²SCAN+rVV10 structures. Energies, gaps and charges are taken on four k-points that include Γ, after a search for lower electronic states, which also tries spin in the main method, and in the others if the gap is narrow. A gap is between the last filled and the first empty level there, a defect's included. The smooth cutoff is centred at 570 eV, or 510 eV in HSE06. The film is a bulk cell with no surfaces, whose plane is held at this strain from the same composition's stress-free wurtzite phase (positive is tensile). Its height is free. The cations are in one fixed quasi-random arrangement. Coordinations are Hoppe's effective ones, with their weighted bond lengths. The dopants' and vacancies' sites aren't searched again in the reversed state, so it can differ in energy. Uniform reversal is a climbing elastic band on which the columns of atoms along c are held in step. The atoms are otherwise free. A barrier is its top over the starting state. That top wasn't tested for a second unstable direction, so a lower way may lie beside it. The polarisation is half the charge that a reversal moves along c, by Berry phases. Those phases, and the images' and the reversed state's energies, are at (¼, ¼, ¼). The steepest slope is the field along c at which the band's own path would run downhill throughout. Nothing is relaxed in a field, so it only estimates the intrinsic coercive field. Real films switch by nuclei and moving walls, at lower fields. The free path holds no atoms, and its barrier depends on the cell's size. It was searched with PET-MAD, on which its way between the saddles rests. The other methods have only the saddle that is highest in the main one.", "known_errors": ["The checks against measurements give mean differences, for r²SCAN+rVV10 unless another method is named. Our marks were set beforehand. A value's is in brackets, and changes between compositions or stresses have to be within 50% of their size, with 80% going the right way.", "The polarisation, against the remanent one of AlScN, AlBN, AlYN, AlGdN, GaScN and ZnMgO films: 7% off on 15 values (mark 10%); the changes are 37% off; 6 of 6 go the right way. This met our marks.", "The steepest slope of a uniform reversal's energy against its polarisation, in stress-free cells, against alloy films' coercive fields: 4.0 times as large on 9 values (mark 50%). This missed our marks. In clamped AlScN it's 6 times. Films switch by nuclei and moving walls.", "That slope's relative changes, against those of coercive fields: the changes are 39% off; 12 of 14 go the right way. This met our marks.", "Barriers have no measured values. Other dopants weren't checked, nor the effects of vacancies.", "VASP's r²SCAN+rVV10 differs by 1% on 6 barriers (of 228 meV per formula unit on average).", "In undoped crystals, on 24 barriers (of 409 meV per formula unit on average), the differences from the RPA are 3% for r²SCAN+rVV10, 4% for r²SCAN, 8% for PBEsol, 4% for LDA and 2% for HSE06.", "The free path is searched twice, the second time harder, and the lower sound one is kept. ", "Our DFT code warns that the Berry phases' mesh is coarse, but 2×2×4 k-points changed 7 polarisations by 0.2% at most.", "Another quasi-random arrangement of the dopants changed 12 uniform barriers by 4% on average, and 19 meV per formula unit at most."], "starting_state": {"r²SCAN+rVV10": {"a_A": 3.25, "c_A": 4.999, "c_over_a": 1.538, "mean_u": 0.391, "least_and_most_buckling_of_a_column_A": [0.36, 0.67], "volume_per_cation_site_A3": 22.86, "by_element": {"Al": {"coordination": 3.9, "bond_A": 1.904, "bader_charge_e": 2.49}, "Ta": {"coordination": 3.9, "bond_A": 1.952, "bader_charge_e": 2.51}, "Mg": {"coordination": 3.9, "bond_A": 2.052, "bader_charge_e": 1.7}, "N": {"coordination": 3.8, "bond_A": 1.94, "bader_charge_e": -2.3}}, "mean_stress_in_the_plane_GPa": 3.1}, "gap_eV": {"r²SCAN+rVV10": 1.97, "HSE06": 2.8}}, "uniform_reversal": {"by the layered hexagonal structure": {"motion": "Each buckled layer flattens, and buckles the other way.", "barrier_meV_per_formula_unit": {"r²SCAN+rVV10": 161.3, "r²SCAN": 171.5, "PBEsol": 133.8, "LDA": 125.8, "HSE06": 165.4}, "polarisation_uC_per_cm2": {"r²SCAN+rVV10": 116.5, "r²SCAN": 116.9, "PBEsol": 114.8, "LDA": 115.5}, "steepest_slope_as_a_field_there_and_back_MV_per_cm": {"r²SCAN+rVV10": [16.7, 15.3], "r²SCAN": [17.6, 16.4], "PBEsol": [13.9, 12.8], "LDA": [13.4, 12.3]}, "reversed_state's_energy_meV_per_formula_unit": {"r²SCAN+rVV10": -0.6, "r²SCAN": -0.5, "PBEsol": -0.5, "LDA": -0.7}, "r²SCAN+rVV10": {"anions'_mean_travel_against_the_cations_A": 1.09, "effective_charge_of_an_anion_over_that_travel_e": -3.05, "images": {"charge_switched_uC_per_cm2": [0.0, 8.2, 19.2, 34.1, 54.7, 81.4, 113.8, 148.1, 176.5, 198.1, 213.5, 224.7, 233.0], "energy_meV_per_formula_unit": [0.0, 9.9, 35.0, 69.5, 108.5, 144.2, 160.9, 142.7, 104.2, 64.6, 31.5, 8.4, -0.6], "largest_force_left_eV_per_A": 0.05}}, "top": {"r²SCAN+rVV10": {"a_A": 3.25, "c_A": 4.416, "c_over_a": 1.359, "mean_u": 0.4979, "least_and_most_buckling_of_a_column_A": [0.0, 0.02], "volume_per_cation_site_A3": 20.19, "by_element": {"Al": {"coordination": 3.8, "bond_A": 1.876, "bader_charge_e": 2.52}, "Ta": {"coordination": 4.3, "bond_A": 1.963, "bader_charge_e": 2.52}, "Mg": {"coordination": 4.2, "bond_A": 2.004, "bader_charge_e": 1.7}, "N": {"coordination": 3.9, "bond_A": 1.913, "bader_charge_e": -2.31}}, "mean_stress_in_the_plane_GPa": -21.2}, "gap_eV": {"r²SCAN+rVV10": 0.95, "HSE06": 1.62}}}}, "lowest_free_path_found": {"search": "PET-MAD relaxed 10 paths, towards 1 reversed state. The one that was kept, by its r²SCAN+rVV10 top, began as the route by the layered hexagonal structure, taken by single columns. It has 18 high summits in PET-MAD, of which r²SCAN+rVV10 refined 1.", "barrier_meV_per_formula_unit": {"r²SCAN+rVV10": 60.4, "r²SCAN": 57.0, "PBEsol": 58.1, "LDA": 61.2, "HSE06": 56.9}, "r²SCAN+rVV10": {"barrier_eV_per_cell": 2.9, "barrier_over_the_lowest_uniform_one": 0.37, "columns_at_the_top": {"under a fifth of the way": 10, "on their way": 0, "over four fifths of the way": 14}}, "top": {"r²SCAN+rVV10": {"a_A": 3.25, "c_A": 5.075, "c_over_a": 1.562, "mean_u": 0.518, "least_and_most_buckling_of_a_column_A": [-0.66, 0.7], "volume_per_cation_site_A3": 23.21, "by_element": {"Al": {"coordination": 3.8, "bond_A": 1.899, "bader_charge_e": 2.49}, "Ta": {"coordination": 3.9, "bond_A": 1.946, "bader_charge_e": 2.5}, "Mg": {"coordination": 3.9, "bond_A": 2.053, "bader_charge_e": 1.7}, "N": {"coordination": 3.8, "bond_A": 1.935, "bader_charge_e": -2.3}}, "mean_stress_in_the_plane_GPa": 2.3}, "gap_eV": {"r²SCAN+rVV10": 2.01, "HSE06": 2.85}}}, "changes": {"from": "AlN with Mg on 25% of the cation sites and Ta on 12.5% of the cation sites, as a (0001) film at 0% biaxial strain", "the barrier to uniform reversal by the layered hexagonal structure, in meV per formula unit": {"r²SCAN+rVV10": -64.5, "r²SCAN": -63.6, "PBEsol": -62.0, "LDA": -64.1, "HSE06": -63.5, "methods_agree_on_the_sign": "yes"}, "the barrier on the lowest free path found, in meV per formula unit": {"r²SCAN+rVV10": -2.4, "r²SCAN": -3.0, "PBEsol": -1.4, "LDA": -0.9, "HSE06": -2.1, "methods_agree_on_the_sign": "too close to tell"}, "the polarisation that reverses by the layered hexagonal structure, in μC/cm²": {"r²SCAN+rVV10": -5.8, "r²SCAN": -5.5, "PBEsol": -6.2, "LDA": -6.6, "methods_agree_on_the_sign": "yes"}}, "r²SCAN+rVV10_structure_at_the_top_by_the_layered_hexagonal_structure": {"cell_A": [[9.749, 0.0, 0.0], [0.0, 11.257, 0.0], [0.0, 0.0, 8.832]], "fractional_positions": {"Al": "0.9966 0.0076 0.9578; 0.1661 0.2545 0.9715; 0.9888 0.0024 0.4906; 0.1644 0.2540 0.4753; 0.9958 0.1699 0.7219; 0.1557 0.4195 0.7174; 0.9965 0.6671 0.1874; 0.1670 0.9243 0.1943; 0.9947 0.5001 0.4661; 0.9918 0.6630 0.7594; 0.1636 0.9221 0.7509; 0.3363 0.1643 0.2192; 0.5071 0.4079 0.2249; 0.5073 0.2460 0.4651; 0.3372 0.4906 0.9733; 0.5062 0.7485 0.9654; 0.5017 0.9244 0.2339; 0.5071 0.9185 0.7122; 0.8306 0.2532 0.9612; 0.6643 0.1615 0.2047; 0.6711 0.0030 0.4735; 0.8263 0.2518 0.4867; 0.6722 0.1609 0.7412; 0.8389 0.4189 0.7270; 0.6668 0.4960 0.9550; 0.8308 0.9190 0.2041; 0.6727 0.4938 0.4914; 0.8317 0.7574 0.4843; 0.6768 0.6654 0.7220; 0.8310 0.9188 0.7427", "Ta": "0.9974 0.1642 0.2260; 0.1508 0.7571 0.4726; 0.3337 0.1639 0.7258; 0.3340 0.6644 0.2219; 0.3337 0.6642 0.7242; 0.6749 0.6616 0.2258", "Mg": "0.1643 0.4186 0.2290; 0.0010 0.4937 0.9841; 0.1656 0.7549 0.9731; 0.3406 0.9983 0.9783; 0.5018 0.2522 0.9794; 0.3311 0.0018 0.4652; 0.5063 0.4111 0.7209; 0.3366 0.4857 0.4728; 0.5090 0.7529 0.4799; 0.6628 0.9976 0.9726; 0.8367 0.4153 0.2199; 0.8290 0.7548 0.9641", "N": "0.9991 0.9951 0.2242; 0.1718 0.2433 0.2237; 0.9971 0.1674 0.4714; 0.1550 0.4132 0.4831; 0.9991 0.0051 0.7239; 0.1566 0.2522 0.7204; 0.9999 0.1723 0.9753; 0.1770 0.4128 0.9609; 0.9998 0.5142 0.2373; 0.1615 0.7566 0.2253; 0.9895 0.6696 0.4732; 0.1485 0.9229 0.4726; 0.9982 0.5067 0.7108; 0.1593 0.7541 0.7183; 0.9993 0.6667 0.9716; 0.1565 0.9264 0.9702; 0.3319 0.9999 0.2235; 0.4996 0.2427 0.2270; 0.3304 0.1794 0.4802; 0.5157 0.4090 0.4631; 0.3327 0.9914 0.7193; 0.5072 0.2363 0.7155; 0.3231 0.1710 0.9612; 0.5028 0.4243 0.9806; 0.3458 0.4991 0.2205; 0.5008 0.7548 0.2225; 0.3273 0.6687 0.4719; 0.5091 0.9223 0.4758; 0.3264 0.4990 0.7233; 0.5088 0.7458 0.7225; 0.3409 0.6613 0.9722; 0.5003 0.9025 0.9679; 0.6678 0.9986 0.2279; 0.8274 0.2418 0.2237; 0.6707 0.1656 0.4720; 0.8341 0.4130 0.4823; 0.6706 0.9990 0.7162; 0.8343 0.2493 0.7218; 0.6758 0.1693 0.9715; 0.8255 0.4122 0.9616; 0.6629 0.4979 0.2227; 0.8412 0.7549 0.2279; 0.6786 0.6602 0.4665; 0.8338 0.9183 0.4706; 0.6766 0.5060 0.7214; 0.8343 0.7538 0.7183; 0.6600 0.6600 0.9797; 0.8430 0.9246 0.9733"}}, "run_times": ["one route's r²SCAN+rVV10 relaxations and elastic bands in our DFT code, with starts and steps from PET-MAD (96 atoms): 1,570 s on 8 vCPUs (Intel Xeon).", "a search for paths with PET-MAD, and its r²SCAN+rVV10 saddles in our DFT code, 2 runs (96 atoms): 2,536 to 5,265 s each on 16 vCPUs (AMD EPYC, Intel Xeon).", "r²SCAN+rVV10 single points in our DFT code, with a search for lower electronic states and Bader charges (96 atoms): 533 s on 8 vCPUs (AMD EPYC).", "the phases, bands and saddle relaxed again in r²SCAN, in our DFT code, with steps from PET-MAD (96 atoms): 449 s on 8 vCPUs (AMD EPYC).", "r²SCAN single points in our DFT code, with a search for lower electronic states (96 atoms): 188 s on 8 vCPUs (AMD EPYC).", "the phases, bands and saddle relaxed again in PBEsol, in our DFT code, with steps from PET-MAD (96 atoms): 518 s on 8 vCPUs (Intel Xeon).", "PBEsol single points in our DFT code, with a search for lower electronic states (96 atoms): 231 s on 8 vCPUs (Intel Xeon).", "the phases, bands and saddle relaxed again in LDA, in our DFT code, with steps from PET-MAD (96 atoms): 498 s on 8 vCPUs (Intel Xeon).", "LDA single points in our DFT code, with a search for lower electronic states (96 atoms): 650 s on 8 vCPUs (Intel Xeon).", "HSE06 single points in our DFT code, with a search for lower electronic states (96 atoms): 58 s on one H100.", "r²SCAN+rVV10 single points in our DFT code, with a search for lower electronic states and Berry phases (96 atoms): 469 s on 8 vCPUs (AMD EPYC).", "r²SCAN single points in our DFT code, with a search for lower electronic states and Berry phases (96 atoms): 691 s on 8 vCPUs (Intel Xeon).", "PBEsol single points in our DFT code, with a search for lower electronic states and Berry phases (96 atoms): 129 s on 8 vCPUs (Intel Xeon).", "LDA single points in our DFT code, with a search for lower electronic states and Berry phases (96 atoms): 342 s on 8 vCPUs (Intel Xeon)."]}